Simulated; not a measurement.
{"formula": "Zn3Ta2O8", "space_group": "C2/c", "property": "Seebeck coefficient against doping and temperature", "of": {"carriers": "holes"}, "method": {"name": "Boltzmann equation at a constant relaxation time, on HSE06's bands with spin–orbit coupling, as our own script fitted them to its levels and r²SCAN's", "program": "The DFT code and BoltzTraP2 26.3.1", "known_error": "In our only tests with gaps over 1 eV in r²SCAN, on three oxides and TiCoSb, whose gaps reach 2.2 eV, it fell short of all 14 measured coefficients, typically by a third. Our checks add no k-points between the lines that a note describes, so a value can occasionally be off by several times what they show, above all where many bands cross near an edge, as in a supercell."}, "notes": ["Each mass is that of one parabolic band with as many holes and the same conductivity or Seebeck coefficient.", "The values without an axis are for grains of all orientations side by side. In so low a symmetry the axes are the conductivity's principal ones, which are found anew at each doping and temperature.", "While one sign of carrier conducts, the coefficient depends on how the relaxation time changes with energy, and not on its length. The second set of values has scattering in proportion to the density of states, which in doped crystals missed measurements by more, nearly always falling short, and sometimes had the wrong sign.", "Doping only moves the Fermi level in the static crystal's bands, which is crude at 10²¹ per cm³. Phonon drag and polarons are left out, and whether the crystal can be so doped or so heated isn't calculated.", "The remaining notes are on the crystal's structure and ground state.", "In a wide-gap oxide of Ti, V, Nb, Ta, Mo or W, the gap in r²SCAN is typically 0 to 15% below the measured edge of absorption, by our tests."], "caution": "Some of these results are doubtful; see the notes after them.", "structure": {"cell": {"a": 8.866, "b": 8.41, "c": 9.504, "beta": 116.1}, "sites": [["Zn", "4e", 0, 0.2378, 0.25], ["Zn", "8f", 0.1579, 0.4778, 0.9954], ["Ta", "8f", 0.0813, 0.1424, 0.6272], ["O", "8f", 0.04, 0.1014, 0.1045], ["O", "8f", 0.0548, 0.3639, 0.5905], ["O", "8f", 0.15, 0.1345, 0.8552], ["O", "8f", 0.1968, 0.3767, 0.3547]], "relaxed_in": "r²SCAN", "starting_structure": "a calculated one from the Materials Project"}, "values": {"net_doping_per_cm3": [1e+18, 1e+19, 1e+20, 1e+21], "seebeck_coefficient_microvolt_per_K": {"300 K": [757, 559, 362, 170], "600 K": [820, 621, 423, 225], "900 K": [854, 656, 457, 259]}, "seebeck_coefficient_with_scattering_by_density_of_states_microvolt_per_K": {"300 K": [732, 533, 337, 156], "600 K": [803, 604, 406, 210], "900 K": [836, 638, 440, 241]}, "seebeck_coefficient_by_axis_microvolt_per_K": {"best conducting": {"300 K": [759, 560, 363, 175], "600 K": [818, 619, 421, 222], "900 K": [847, 648, 450, 251]}, "second": {"300 K": [751, 553, 355, 160], "600 K": [811, 613, 414, 217], "900 K": [848, 649, 451, 254]}, "third": {"300 K": [776, 578, 380, 184], "600 K": [853, 654, 456, 260], "900 K": [893, 694, 496, 299]}}, "conductivity_over_relaxation_time_1e18_per_ohm_m_s": {"300 K": [0.0059, 0.059, 0.59, 5.4], "600 K": [0.0045, 0.045, 0.45, 4.3], "900 K": [0.0037, 0.037, 0.37, 3.5]}, "conductivity_over_relaxation_time_by_axis_1e18_per_ohm_m_s": {"best conducting": {"300 K": [0.0085, 0.085, 0.84, 7.7], "600 K": [0.0065, 0.065, 0.65, 6.2], "900 K": [0.0052, 0.052, 0.52, 5.0]}, "second": {"300 K": [0.0075, 0.075, 0.74, 6.7], "600 K": [0.0054, 0.054, 0.54, 5.0], "900 K": [0.0042, 0.042, 0.42, 4.0]}, "third": {"300 K": [0.0018, 0.018, 0.18, 1.8], "600 K": [0.0017, 0.017, 0.17, 1.7], "900 K": [0.0017, 0.017, 0.17, 1.6]}}, "fermi_level_below_the_valence_band_top_eV": {"300 K": [-0.17, -0.11, -0.05, 0.02], "600 K": [-0.4, -0.28, -0.16, -0.03], "900 K": [-0.63, -0.46, -0.28, -0.09]}, "conductivity_mass_in_electron_masses": {"300 K": [4.7, 4.7, 4.8, 5.2], "600 K": [6.2, 6.2, 6.2, 6.5], "900 K": [7.6, 7.6, 7.6, 8.0]}, "seebeck_mass_in_electron_masses": {"300 K": [7.7, 7.7, 7.7, 7.3], "600 K": [6.2, 6.2, 6.2, 6.0], "900 K": [5.4, 5.4, 5.4, 5.3]}, "highest_power_factor_over_relaxation_time_1e10_W_per_m_K2_s": {"300 K": 16, "600 K": 22, "900 K": 24}, "doping_at_that_power_factor_per_cm3": {"300 K": 9e+20, "600 K": 1e+21, "900 K": 1e+21}, "seebeck_coefficient_at_that_power_factor_microvolt_per_K": {"300 K": 176, "600 K": 225, "900 K": 259}, "gap_of_these_bands_eV": 5.46}, "ground_state": {"method": "r²SCAN", "program": "dft", "energy_above_hull_meV_per_atom": 0, "magnetic_order": "none"}, "notes_on_the_results": {"notes": ["The bands are r²SCAN's, corrected by a fit to HSE06's own levels at 36 k-points. Near the edges the fit misses a point that is left out of it by about 3 meV, on average.", "The bands have a gap of 5.46 eV, against a gap of 4.25 eV in r²SCAN with spin–orbit coupling.", "Within 0.3 eV of their top, the valence bands have maxima at Γ (one valley), at a point near k = (0.04, 0.32, −0.06) (2 valleys), at the zone-boundary point k = (0, 0, 0.5) (one valley, 0.01 eV lower), at the zone-boundary point k = (0.5, 0.5, 0) (2 valleys, 0.10 eV lower) and further off at other points. Here k is in the reciprocal axes of the conventional cell. Valleys with a barrier of under 15 meV between them count as one. Where two bands cross, the interpolation can make the crossing look like a valley.", "The sums count the calculated bands' states within 1.2 eV of the band edges, with BoltzTraP2's limit on the Fermi function's argument (fd._FD_XMAX) set to 60. For the second set, our script finds the mean squared velocity at each energy in bins of 0.005 meV, on up to eight randomly shifted k-meshes.", "BoltzTraP2 interpolated the bands from 440 k-points that symmetry leaves distinct, and misses further points near the edges by about 2 meV. The crystal's lattice planes lie up to 8.5 Å apart, so each k-point near a band edge was put on a line of 16 across the zone, at right angles to those planes. As a check, the sums were repeated with lines of half as many, and with a Fourier series that is smoother from one line to the next, each time with other random shifts. That changes the given tables of Seebeck coefficients and conductivities by 5% or less, with a coefficient's size taken as at least 86 μV/K and at most 500.", "The highest power factor is sought among the dopings of 10¹⁷ to 10²¹ per cm³ that give the coefficient the carriers' own sign, and leave the Fermi level within 0.5 eV of the gap. At 600 and 900 K it is still rising at one of those limits."]}, "run_times": {"this_property": ["r²SCAN+SOC single point with band energies, 10 runs (26 atoms, 32 k-points): from 16 s (bands at 5 k-points) to 5.3 min (bands at 67 k-points) on 16 vCPUs, summing to 23 min.", "Gaussian-process model of a hybrid's correction to the bands, 3 runs: 1 to 2 s each on 4 vCPUs (AMD EPYC), summing to 5 s.", "HSE06+SOC single point with band energies, 4 runs (26 atoms, 12 k-points, light settings): from 1.9 min (bands at 6 k-points) to 2.4 min (bands at 9 k-points) on 32 vCPUs (AMD EPYC), summing to 8.6 min.", "BoltzTraP2, band interpolation and Boltzmann transport, 3 runs (26 atoms, 25 bands): from 53 s (224 irreducible k-points) to 62 s (440 irreducible k-points) on 4 vCPUs (AMD EPYC), summing to 2.9 min.", "BoltzTraP2, band interpolation and search for valleys (26 atoms, 25 bands, 112 irreducible k-points): 4 s on 4 vCPUs (AMD EPYC).", "Together these used 11 vCPU-hours."]}}